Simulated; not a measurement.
{"formula": "KTaO3", "space_group": "Pm-3m", "property": "the gap in a hybrid made for molecules, with unscreened exchange at long range", "method": {"name": "a long-range corrected hybrid, starting from the crystal as relaxed in r²SCAN", "program": "dft", "settings": {"hybrid": "LC-wPBE"}, "run_in": "LC-ωPBE", "as_run": ["The DFT code calculated the crystal as relaxed in r²SCAN, with no atom moved, in LC-ωPBE, which has no exact exchange at short range and 100% at long range, on PBE."], "in_general": "CAM-B3LYP (Yanai et al., 2004) and LC-ωPBE (Vydrov and Scuseria, 2006) lack a crystal's screening. Spin–orbit coupling and zero-point motion are left out. Allowing for those, in our tests CAM-B3LYP's gaps were 1 to 3 eV too wide in semiconductors and main-group oxides, and LC-ωPBE's 4 to 5, reaching 5 and 7 with partly filled d shells. CAM-B3LYP was within about 1 eV in alkali halides and alkaline-earth fluorides. The DFT code gives the levels and the moments. Our own scripts find the band edges, taking levels between the k-mesh's points from a like hybrid of shorter range."}, "notes": ["The DFT code calculated the crystal as relaxed in r²SCAN, with no atom moved, in LC-ωPBE, which has no exact exchange at short range and 100% at long range, on PBE."], "values": {"band_gap_by_LC-ωPBE_in_eV": 8.93}, "structure": {"cell": {"a": 3.99}, "sites": [["K", "1a", 0, 0, 0], ["Ta", "1b", 0.5, 0.5, 0.5], ["O", "3c", 0, 0.5, 0.5]], "relaxed_in": "r²SCAN", "starting_structure": "a measured one from the Crystallography Open Database"}, "notes_on_the_results": {"notes": ["Band gap (LC-ωPBE): 8.93 eV, indirect, from R to Γ. The least direct gap is 9.46 eV, at Γ. r²SCAN's own gap is 2.62 eV, and its least direct gap is 3.26 eV."]}, "run_times": {"this_calculation": ["LC-ωPBE single point (5 atoms, 128 k-points): 6 s on 16 vCPUs (Intel Xeon)."]}}